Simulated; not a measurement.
{"formula": "ZnSiO3", "space_group": "Ibam", "property": "electric field gradients and quadrupole couplings", "method": {"name": "r²SCAN", "program": "dft", "known_error": "In our tests on 74 crystals, 83 quadrupole couplings of various elements lay typically 10% from the measured ones, and within 25% four times in five, though small ones can be far off."}, "notes": ["The gradients are for atoms at rest. Vzz is the tensor's principal value of largest size. A coupling is the size of eQVzz/h, for the isotope's tabulated quadrupole moment Q (Stone, IAEA, INDC(NDS)-0833, 2021). A site's number counts its element's sites in the structure's order.", "The remaining notes are on the crystal's structure and ground state.", "The gap in r²SCAN is typically 20 to 30% too narrow, by our tests."], "caution": "Some of these results are doubtful; see the notes after them.", "values": {"sites": {"Zn": {"Vzz_1e21_V_per_m2": 6.58, "asymmetry": 0.35, "Vzz_axis": "along b", "isotope": "67Zn", "quadrupole_coupling_size_MHz": 19.4, "highest_NQR_line_MHz": 5.69}, "Si": {"Vzz_1e21_V_per_m2": -1.74, "asymmetry": 0.53}, "O1": {"Vzz_1e21_V_per_m2": 9.73, "asymmetry": 0.07, "isotope": "17O", "quadrupole_coupling_size_MHz": 6.03, "highest_NQR_line_MHz": 1.81}, "O2": {"Vzz_1e21_V_per_m2": -5.65, "asymmetry": 1.0, "isotope": "17O", "quadrupole_coupling_size_MHz": 3.5, "highest_NQR_line_MHz": 0.925}, "O3": {"Vzz_1e21_V_per_m2": 6.07, "asymmetry": 0.96, "isotope": "17O", "quadrupole_coupling_size_MHz": 3.76, "highest_NQR_line_MHz": 1.0}}}, "structure": {"cell": {"a": 9.385, "b": 9.625, "c": 5.469}, "sites": [["Zn", "8g", 0, 0.1886, 0.25], ["Si", "8j", 0.2084, 0.4179, 0], ["O", "8f", 0.3347, 0, 0.25], ["O", "8j", 0.12, 0.8963, 0], ["O", "8j", 0.1189, 0.274, 0]], "relaxed_in": "r²SCAN", "starting_structure": "a calculated one from the Alexandria database"}, "ground_state": {"method": "r²SCAN", "program": "dft", "energy_above_hull_meV_per_atom": 39, "magnetic_order": "none"}, "notes_on_the_results": {"notes": ["Where the asymmetry is near 1, Vzz's sign and axis say little.", "The remaining notes are on the crystal's structure and ground state.", "The crystal's relaxation moved far from the starting structure.", "Another structure of this formula, a measured one (COD 2106565) in space group C2/c, lies 11 meV per atom below the crystal."]}, "run_times": {"this_property": ["r²SCAN single point with electric field gradients (20 atoms, 160 k-points): 22 s on 4 vCPUs (AMD EPYC)."]}}